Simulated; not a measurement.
{"material": "amorphous SiO₂/largely crystalline HfO₂ with an oxide layer of 50% Ce and 50% Sn", "family": "dipole layers between amorphous silica and largely crystalline hafnia", "design": {"dopant": "Sn", "codopant": "Ce", "share": 50}, "added_cations_1e14_per_cm2": {"Ce": 3.63, "Sn": 3.63}, "method": "Learned potentials made this structure. NEP89 quenched the two films, and PET-MAD relaxed them, and then, with every mass set to 25 u, melted the middle of the stack at 5000 K, held it at 3200 K for 4.5 ps, cooled it to 1400 K in 9 ps and then to 100 K, and relaxed it. r²SCAN at 500 eV (PAW, Γ point, dipole correction) then relaxed it for up to 12 steps, towards 0.12 eV/Å. Atoms tagged 0 stayed where the potentials put them, and those tagged 2 moved as one body. The undoped stacks' and crystalline oxides' values were calculated beforehand in the DFT code, with the same PAW files. A threshold shift is the vacuum step of a blank, which is the same stack with a layer of HfO₂, less this stack's.", "check_against_measurements": "This method missed its check: for six elements, differences between mean shifts were 0.32 V off, where 0.25 was allowed and predicting no change gives 0.44. That supports a large change's direction, and not its size. The other quantities are unchecked. No measured shift was compared for Ce. No measured shift was compared for Sn.", "limits": "There is no silicon channel, gate metal or fixed charge, and the layer was put at the interface by hand. The potentials have no explicit long-range electrostatics. PET-MAD's energies favour large dipoles more than r²SCAN's do, so it probably exaggerates differences between layers. The slab's free faces can set its gap. The melt's height is fixed by an assumed volume for each oxide, which the added thickness mostly repeats.", "note": "This is one small glass. Its step scatters from glass to glass by 0.6 to 1.2 V, depending on the layer, so only the mean of many is a prediction. A state's shares are as the DFT code divides it among the atoms, and another division would give other shares.", "zero_of_the_shifts": "The blank only adds HfO₂ to HfO₂, which should shift nothing, yet its vacuum step lies 0.26 ± 0.05 V from that of the stack with no layer, for an unknown cause. So the zero of these shifts is unsure by about that much, and those from the blank were mostly more negative than the measured ones.", "threshold_shift_of_all_cells_V": {"mean": -0.331, "standard_error": 0.055, "cells": 119, "mean_from_the_stack_with_no_layer": -0.073}, "r2SCAN": {"vacuum_step_hafnia_less_silica_eV": -1.974, "slab_gap_eV": 1.15, "highest_filled_state_shares": {"Si": 0.01, "O": 0.92, "Hf": 0.0, "Sn": 0.01, "Ce": 0.06}, "lowest_empty_state_shares": {"Si": 0.0, "O": 0.03, "Hf": 0.0, "Sn": 0.0, "Ce": 0.97}, "threshold_shift_V": 0.726, "largest_force_left_eV_per_angstrom": 0.874, "dopants": {"Ce": {"effective_coordination_number": 4.35, "oxygen_bond_angstrom": 2.191, "share_of_its_oxygens_on_Si": 0.53, "share_of_its_oxygens_on_Hf": 0.24}, "Sn": {"effective_coordination_number": 5.11, "oxygen_bond_angstrom": 2.045, "share_of_its_oxygens_on_Si": 0.31, "share_of_its_oxygens_on_Hf": 0.38}}, "Si_O_Si_bridges": 41, "oxygens_on_one_Si": 14, "O_O_bonds": 0}, "structure_from_the_learned_potentials": {"cell_angstrom": [10.5, 10.5, 30.0], "elements": "Si O O O O O O Si O Si O O Si O Si Si O O O O O O O Si O Si Si Si O Si O O Si O Si O O O Si Si O O O O O O Si Si O O O O O O Si Si O O O O O Si Si O O O O Si O Si O Si Hf O O Hf O O Hf Hf Hf O O Hf O O Hf O O O O O O Hf Hf O O Hf O O O O O O O O Hf O O Hf O O Hf Hf O O Hf O O O O O O Hf O Hf O O O Hf O O O Hf Hf Hf Hf O O O O O Hf Hf O Sn O Ce O O Ce Sn O O Ce O O O Ce O Sn O O O Sn O O O", "tags": "111010101010111010011001010101100011111010010110000111001101001101000001211112221112221121212212111211121112221221221211222121111212212121212222111111111111111111111111", "positions_angstrom": [[8.388, 3.657, 11.882], [2.952, 10.249, 11.281], [2.539, 3.768, 17.272], [4.388, 4.452, 6.354], [10.19, 5.855, 14.657], [7.135, 4.186, 6.286], [4.567, 1.833, 12.092], [8.097, 5.47, 6.662], [9.884, 3.042, 11.793], [2.338, 1.19, 6.098], [6.362, 1.435, 10.092], [5.652, 2.505, 7.731], [5.63, 7.387, 9.897], [7.03, 6.56, 10.162], [9.08, 6.216, 13.519], [0.326, 8.301, 8.723], [8.237, 9.06, 11.861], [5.387, 7.601, 8.331], [7.51, 8.94, 7.265], [6.36, 0.167, 12.411], [1.49, 8.074, 15.951], [2.685, 3.723, 8.066], [7.8, 0.941, 7.855], [0.934, 3.163, 11.292], [9.202, 10.196, 5.709], [6.143, 1.603, 11.684], [0.176, 9.542, 6.041], [1.132, 2.932, 17.218], [9.549, 5.746, 5.961], [3.17, 1.348, 11.365], [9.773, 7.004, 12.263], [5.148, 8.707, 6.069], [6.307, 1.23, 8.503], [0.181, 9.492, 7.655], [1.869, 9.042, 11.189], [9.248, 2.098, 18.975], [9.619, 8.151, 9.803], [4.396, 6.62, 10.558], [7.356, 5.187, 9.379], [5.132, 10.328, 6.326], [8.385, 4.866, 12.94], [1.743, 5.409, 6.126], [5.978, 4.854, 8.568], [5.875, 5.921, 16.095], [0.517, 6.892, 7.933], [3.413, 1.861, 9.836], [3.019, 7.513, 15.932], [0.481, 6.482, 6.359], [0.49, 7.967, 5.573], [2.345, 2.781, 5.64], [3.814, 0.568, 5.78], [5.765, 8.338, 12.939], [1.662, 8.611, 9.624], [1.867, 2.023, 12.039], [2.765, 4.144, 6.496], [6.256, 7.944, 7.001], [7.892, 4.096, 10.412], [5.955, 1.241, 15.116], [8.501, 5.274, 8.237], [7.226, 2.598, 12.33], [6.557, 0.323, 5.663], [7.849, 10.387, 6.594], [6.644, 9.152, 11.882], [0.359, 9.409, 11.735], [1.267, 0.123, 5.468], [0.959, 2.692, 9.714], [5.297, 0.058, 7.951], [2.272, 2.344, 8.811], [1.971, 1.234, 7.682], [5.749, 4.013, 7.177], [7.004, 6.656, 6.382], [9.622, 8.384, 11.424], [9.924, 2.159, 24.096], [4.143, 9.546, 19.521], [7.132, 3.813, 20.711], [0.461, 5.766, 20.375], [9.634, 0.406, 20.769], [3.526, 3.908, 24.523], [2.084, 7.406, 23.001], [4.675, 5.656, 24.089], [3.138, 3.695, 19.311], [9.777, 9.761, 14.976], [4.614, 7.242, 20.476], [9.923, 5.658, 24.105], [5.924, 5.657, 22.504], [5.966, 0.406, 24.47], [0.204, 2.128, 20.438], [6.966, 9.041, 18.863], [8.775, 7.409, 24.532], [4.257, 5.378, 18.698], [8.778, 0.415, 24.531], [2.798, 5.881, 15.728], [8.776, 3.907, 24.526], [4.673, 9.154, 24.095], [0.359, 9.212, 20.423], [0.674, 9.151, 22.52], [3.978, 1.848, 19.517], [8.599, 4.074, 18.681], [9.65, 5.884, 18.684], [0.718, 3.91, 24.469], [7.104, 7.359, 20.861], [8.848, 7.571, 16.978], [9.876, 4.022, 20.45], [3.202, 9.155, 22.707], [1.823, 7.44, 20.922], [1.715, 0.457, 20.748], [3.064, 7.486, 19.187], [8.454, 2.159, 22.707], [0.718, 0.408, 24.47], [7.34, 7.408, 22.998], [6.669, 1.8, 18.736], [3.526, 7.406, 24.522], [9.925, 9.158, 24.107], [5.811, 5.578, 20.31], [8.453, 9.16, 22.72], [3.198, 5.657, 22.706], [8.211, 0.35, 19.143], [0.681, 2.157, 22.514], [0.853, 1.926, 16.036], [6.805, 0.376, 20.836], [0.672, 5.661, 22.518], [3.205, 2.155, 22.713], [5.967, 3.913, 24.47], [5.778, 2.265, 20.439], [3.527, 0.404, 24.526], [5.782, 8.967, 20.441], [9.49, 9.278, 18.874], [1.852, 3.929, 20.804], [1.67, 9.054, 18.876], [7.341, 0.409, 23.003], [4.908, 5.654, 13.387], [8.452, 5.659, 22.717], [5.966, 7.403, 24.466], [8.368, 7.474, 19.065], [7.338, 3.91, 22.998], [2.788, 0.291, 18.792], [4.673, 2.156, 24.102], [3.743, 7.723, 17.344], [5.927, 2.163, 22.519], [7.176, 5.692, 18.865], [0.717, 7.409, 24.479], [5.927, 9.152, 22.513], [2.088, 3.906, 22.997], [2.09, 0.405, 22.999], [9.77, 7.438, 20.612], [8.218, 9.177, 15.979], [1.655, 4.573, 11.584], [3.264, 5.968, 12.235], [5.977, 8.885, 10.447], [2.902, 0.154, 16.837], [4.787, 10.222, 14.43], [4.328, 4.904, 16.672], [6.345, 8.878, 15.491], [7.964, 0.403, 17.023], [0.237, 6.202, 16.64], [10.457, 4.019, 17.389], [1.436, 2.138, 18.7], [3.962, 8.029, 14.731], [1.238, 10.412, 15.371], [7.902, 3.599, 16.91], [6.681, 2.112, 16.716], [1.701, 5.997, 18.775], [4.976, 3.114, 17.057], [7.94, 7.125, 14.217], [5.933, 7.027, 14.483], [2.364, 7.841, 12.128], [2.813, 0.131, 14.004], [4.617, 3.95, 20.704]]}, "structure_after_r2SCAN": {"cell_angstrom": [10.5, 10.5, 30.0], "elements": "Si O O O O O O Si O Si O O Si O Si Si O O O O O O O Si O Si Si Si O Si O O Si O Si O O O Si Si O O O O O O Si Si O O O O O O Si Si O O O O O Si Si O O O O Si O Si O Si Hf O O Hf O O Hf Hf Hf O O Hf O O Hf O O O O O O Hf Hf O O Hf O O O O O O O O Hf O O Hf O O Hf Hf O O Hf O O O O O O Hf O Hf O O O Hf O O O Hf Hf Hf Hf O O O O O Hf Hf O Sn O Ce O O Ce Sn O O Ce O O O Ce O Sn O O O Sn O O O", "tags": "111010101010111010011001010101100011111010010110000111001101001101000001211112221112221121212212111211121112221221221211222121111212212121212222111111111111111111111111", "positions_angstrom": [[8.354, 3.526, 11.81], [2.886, 10.253, 11.332], [3.216, 2.688, 17.296], [4.388, 4.452, 6.354], [10.36, 5.476, 14.337], [7.135, 4.186, 6.286], [4.555, 1.869, 12.061], [8.097, 5.47, 6.662], [9.878, 2.982, 11.78], [2.338, 1.19, 6.098], [6.34, 1.334, 10.101], [5.652, 2.505, 7.731], [5.593, 7.286, 9.897], [7.015, 6.49, 10.185], [9.17, 6.033, 13.364], [0.326, 8.301, 8.723], [8.192, 8.985, 11.9], [5.387, 7.601, 8.331], [7.51, 8.94, 7.265], [6.216, 0.064, 12.455], [1.837, 7.037, 16.145], [2.685, 3.723, 8.066], [7.8, 0.941, 7.855], [0.927, 3.14, 11.289], [9.202, 10.196, 5.709], [6.097, 1.486, 11.698], [0.176, 9.542, 6.041], [1.702, 2.051, 17.226], [9.549, 5.746, 5.961], [3.168, 1.34, 11.372], [9.757, 6.923, 12.155], [5.148, 8.707, 6.069], [6.307, 1.23, 8.503], [0.181, 9.492, 7.655], [1.861, 9.0, 11.223], [9.712, 1.302, 19.037], [9.592, 8.182, 9.779], [4.336, 6.479, 10.468], [7.361, 5.139, 9.375], [5.132, 10.328, 6.326], [8.304, 4.788, 12.811], [1.743, 5.409, 6.126], [5.978, 4.854, 8.568], [6.191, 5.02, 15.811], [0.517, 6.892, 7.933], [3.402, 1.849, 9.837], [3.389, 6.467, 16.077], [0.481, 6.482, 6.359], [0.49, 7.967, 5.573], [2.345, 2.781, 5.64], [3.814, 0.568, 5.78], [5.978, 8.228, 13.285], [1.645, 8.594, 9.653], [1.884, 2.045, 12.069], [2.765, 4.144, 6.496], [6.256, 7.944, 7.001], [7.867, 3.969, 10.338], [7.204, -0.077, 15.113], [8.501, 5.274, 8.237], [7.238, 2.454, 12.306], [6.557, 0.323, 5.663], [7.849, 10.387, 6.594], [6.59, 9.052, 12.028], [0.339, 9.324, 11.786], [1.267, 0.123, 5.468], [0.96, 2.678, 9.717], [5.297, 0.058, 7.951], [2.272, 2.344, 8.811], [1.971, 1.234, 7.682], [5.749, 4.013, 7.177], [7.004, 6.656, 6.382], [9.584, 8.354, 11.4], [10.32, 1.292, 24.188], [4.547, 8.698, 19.681], [7.518, 2.942, 20.901], [0.987, 4.915, 20.479], [10.07, -0.402, 20.851], [3.922, 3.04, 24.614], [2.48, 6.539, 23.093], [5.071, 4.789, 24.18], [3.592, 2.968, 19.419], [10.165, 8.831, 15.132], [5.135, 6.289, 20.34], [10.319, 4.791, 24.196], [6.32, 4.79, 22.596], [6.362, -0.461, 24.562], [0.677, 1.32, 20.521], [7.446, 8.198, 18.974], [9.171, 6.542, 24.623], [5.235, 3.953, 18.509], [9.174, -0.452, 24.622], [3.257, 4.864, 15.758], [9.172, 3.04, 24.618], [5.069, 8.286, 24.186], [0.791, 8.398, 20.518], [1.07, 8.284, 22.611], [4.438, 1.032, 19.546], [9.328, 3.279, 18.56], [10.402, 5.209, 18.598], [1.114, 3.042, 24.561], [7.561, 6.48, 20.921], [9.15, 6.808, 16.977], [10.321, 3.257, 20.429], [3.598, 8.288, 22.799], [2.232, 6.685, 21.001], [2.151, -0.372, 20.822], [3.479, 6.774, 19.328], [8.85, 1.292, 22.799], [1.114, -0.459, 24.561], [7.736, 6.541, 23.089], [7.081, 1.001, 18.728], [3.922, 6.539, 24.613], [10.321, 8.29, 24.198], [6.366, 4.63, 20.309], [8.849, 8.293, 22.812], [3.594, 4.79, 22.797], [8.668, -0.47, 19.252], [1.077, 1.29, 22.605], [1.324, 1.001, 16.105], [7.212, -0.461, 20.899], [1.068, 4.794, 22.609], [3.601, 1.288, 22.804], [6.363, 3.046, 24.561], [6.203, 1.427, 20.5], [3.923, -0.463, 24.617], [6.244, 8.074, 20.515], [9.947, 8.439, 18.995], [2.234, 2.92, 20.953], [2.086, 8.288, 18.923], [7.737, -0.458, 23.094], [5.132, 5.448, 13.077], [8.848, 4.792, 22.808], [6.362, 6.536, 24.557], [8.882, 6.638, 19.14], [7.734, 3.042, 23.089], [3.258, -0.494, 18.867], [5.069, 1.289, 24.193], [4.111, 6.664, 17.491], [6.323, 1.296, 22.61], [7.916, 4.77, 18.979], [1.113, 6.542, 24.571], [6.323, 8.285, 22.604], [2.484, 3.039, 23.088], [2.486, -0.462, 23.09], [10.233, 6.555, 20.696], [8.395, 8.426, 15.926], [1.601, 4.577, 11.566], [3.308, 5.858, 12.199], [5.839, 8.703, 10.652], [3.491, -0.732, 16.898], [5.1, 9.736, 14.998], [4.883, 3.719, 16.479], [6.461, 8.007, 15.932], [8.586, -0.46, 17.192], [0.309, 5.496, 16.351], [11.11, 3.242, 17.319], [1.879, 1.295, 18.744], [4.126, 7.297, 14.892], [1.632, 9.454, 15.463], [8.441, 2.792, 16.869], [7.359, 1.196, 16.686], [2.63, 4.872, 19.258], [5.567, 1.9, 16.092], [8.137, 6.874, 14.311], [6.075, 6.495, 14.492], [2.415, 7.792, 12.128], [3.202, -0.481, 14.216], [5.006, 3.142, 20.844]]}, "run_times": ["melt and quench of 2 cells with the learned potential PET-MAD, 64 runs (168 atoms): 2,200 to 5,643 s each on 4 vCPUs (AMD EPYC, Intel Xeon).", "r²SCAN relaxation, 127 runs (168 atoms): 482 to 7,716 s each on 16 vCPUs (AMD EPYC, Intel Xeon).", "HSE06 single point, 4 runs (168 atoms): 494 to 1,278 s each on 16 vCPUs (AMD EPYC, Intel Xeon)."]}